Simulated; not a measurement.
{"formula": "Sm3BeCrS7", "space_group": "P6_3", "property": "band gap", "method": {"name": "HSE06, without phonons or spin–orbit coupling", "program": "our DFT code", "known_error": "In our tests on 44 magnetic insulators of 3d metals, HSE06 missed the measured gap, mostly an edge of absorption, by 0.7 eV on average, and was usually too wide."}, "notes": ["HSE06's band edges were sought on its k-mesh, at points where the ground state's bands lie at or near their edges, and where its own levels pointed to a narrower gap. So a place that symmetry doesn't fix is usually taken from those bands, and is only rough.", "Real 4f levels can lie within the gap, and absorb light below it.", "HSE06 can open a false gap in a magnetic chalcogenide, pnictide or intermetallic compound of V, Cr, Fe, Co or Ni that is really a metal, or make a real gap far too wide: in one of our tests three times the measured one.", "Coordinates of k are in the reciprocal axes of the conventional cell.", "The remaining notes are on the crystal's structure and ground state.", "Sm is calculated as trivalent, with its 4f electrons held in the core, so their moment and levels are left out. Its PAW file is pslibrary's, regenerated with an added f projector that was set by agreement with VASP.", "Sm's empty 4f level may really lie below the conduction band, and narrow the gap.", "r²SCAN can choose the wrong magnetic order, or give one to a crystal that really has none."], "values": {"band_gap_eV": 2.1, "gap_type": "indirect, but nearly direct", "valence_top_at": "Γ", "conduction_bottom_at": "near k = (0, 0, 0.05)", "least_direct_gap_eV": 2.11, "least_direct_gap_at": "Γ"}, "structure": {"cell": {"a": 9.753, "c": 6.05}, "sites": [["Sm", "6c", 0.1538, 0.3934, 0], ["Be", "2b", "1/3", "2/3", 0.413], ["Cr", "2a", 0, 0, 0.322], ["S", "2b", "1/3", "2/3", 0.7608], ["S", "6c", 0.0906, 0.223, 0.5779], ["S", "6c", 0.1032, 0.58, 0.2832]], "relaxed_in": "r²SCAN", "starting_structure": "a calculated one from the Materials Project"}, "ground_state": {"method": "r²SCAN", "program": "our DFT code", "energy_above_hull_meV_per_atom": 34, "band_gap_eV": 1.46, "magnetic_order_without_4f_moments": "antiferromagnetic"}, "notes_on_the_results": {"notes": ["At their nearest, the two edges' k-points lie 0.05 Å⁻¹ apart."]}, "run_times": {"this_property": ["Our DFT code, HSE06 single point with band energies (24 atoms, 36 k-points, bands at 3 k-points, spin-polarised): 14 min on 16 vCPUs (AMD EPYC)."]}}